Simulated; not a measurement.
{"material": "ZrO2 with Si on 6.25% of the cation sites, with the dopants in quasi-random arrangement 2, stress-free", "wanted": "its permittivity, stiffness and piezoelectric constants", "series": ["ZrO2 with 2 Si on cation sites, in a cell of 32 formula units, stress-free: the dopants' arrangement changes", "ZrO2 with 2 X on cation sites, in a cell of 32 formula units, with the dopants in quasi-random arrangement 2, stress-free: the element X changes", "ZrO2 with n Si on cation sites, in a cell of 32 formula units, with the dopants in quasi-random arrangement 2, stress-free: the number n changes"], "method": "Plane-wave PAW DFT in our DFT code, at 0 K, in a neutral periodic cell of 32 formula units, Zr30Si2O64, with a smooth cutoff centred at 570 eV (510 in HSE06). Structures were searched with the learned potential PET-MAD, and relaxed on the forces of r²SCAN+rVV10. The cations are in one fixed quasi-random arrangement. The search for the tetragonal phase leans against forms in which Hf and Zr lose their eighth bond, so such a form can lie lower. The cell's edges are relaxed and its angles held, but for the monoclinic one. Values in r²SCAN, PBEsol, LDA and HSE06 are each relaxed again in that functional, on its own lattice. Gaps are between the last filled and the first empty level on four k-points that include Γ, after a search for lower electronic states. Optical permittivities and Born charges are by perturbation theory, on k-points that our DFT code refines. The ions' harmonic response, the stiffness and the Berry phases are by finite differences on the k-point (¼, ¼, ¼), and in HSE06 on those four points.", "definitions": "Permittivities are relative and at fixed strain, stiffnesses are at fixed field, and piezoelectric constants are the proper ones. All are those of one domain, with no part from moving walls, hopping defects or a change of phase. Axes 1, 2 and 3 are x, y and z, which lie along or near each cell's a, b and c. In the polar phase a is the long axis, and c points along the polarisation as counted from the fluorite structure. The tetragonal phase has a cell like the fluorite's, and its fourfold axis is that of its largest shift, which is usually a. d33f is along c, with the plane across it clamped. A mean is a third of the trace. The effective polar frequency is that at which one vibration with all the Born charges' strength would give the ions' part of the permittivity. The shifts are means along axis 3, for a field or a strain along it, and linearity is tested only there. Coordinations are Hoppe's effective ones.", "known_errors": ["Mean errors of r²SCAN+rVV10 against measurements at room temperature, with marks that were set beforehand: monoclinic and polar fluorites' static permittivity, 17% on 4 values (mark 25%); bulk yttria-stabilised zirconia's static permittivity, 21% on 4 values (mark 20%) and 44% on 1 change with doping, which misses; doped tetragonal and cubic films' static permittivity, 41% on 6 values (mark 25%), which misses; yttria-stabilised zirconia's optical permittivity, 9% on 1 value (mark 10%).", "For HfO2 and its alloys alone, the sizes were off by these amounts: static permittivity −31 to +145% (8 values).", "For ZrO2 and its alloys alone, the sizes were off by these amounts: static permittivity −11 to +27% (6 values); optical permittivity +9% (1 value).", "Laboratories differ by up to about half on these permittivities. Stiffnesses, piezoelectric constants, strained films and uncompensated vacancies weren't checked against measurements.", "Against denser k-meshes, in one or two doped cells, the semilocal permittivities, stiffnesses and e33 moved by 0.2% at most, and the shears' e by under 2%, but the one k-point splits tetragonal HfO2's two equal principal values by up to 6%.", "In 16 polar cells VASP, along our DFT code's patterns of shifts, differed on average by 2.9% in the ions' part of ε33, 3.7% in e33 and 0.6% in C33.", "In 3 doped hafnias, the standard deviation between two or three quasi-random arrangements was 0 to 2% in the monoclinic phase's mean static permittivity, 1 to 5% in the polar one's, 18 to 39% in the tetragonal one's and 7 to 43% in e33.", "In 5 doped zirconias, the standard deviation between two or three quasi-random arrangements was 0 to 1% in the monoclinic phase's mean static permittivity, 1 to 10% in the polar one's, 2 to 7% in the tetragonal one's and 3 to 32% in e33."], "doubts": ["Some of these results are doubtful; see the notes after them."], "phases": {"polar orthorhombic (Pca2₁)": {"mean_static_permittivity": {"r²SCAN+rVV10": 26.3, "r²SCAN": 27.1, "PBEsol": 27.7, "LDA": 26.1, "HSE06": 26.1}, "static_permittivity_11_22_33": {"r²SCAN+rVV10": [19.9, 28.4, 30.7], "r²SCAN": [20.2, 29.8, 31.3], "PBEsol": [21.1, 30.1, 31.7], "LDA": [20.1, 27.9, 30.2], "HSE06": [19.8, 28.7, 30.0]}, "mean_optical_permittivity": {"r²SCAN+rVV10": 4.96, "r²SCAN": 4.93, "PBEsol": 5.41, "LDA": 5.39, "HSE06": 4.6}, "e33_C_per_m2": {"r²SCAN+rVV10": -1.58, "r²SCAN": -1.45, "PBEsol": -1.56, "LDA": -1.72, "HSE06": -1.48}, "e31_C_per_m2": {"r²SCAN+rVV10": -1.55, "r²SCAN": -1.84, "PBEsol": -1.49, "LDA": -1.06, "HSE06": -2.06}, "e32_C_per_m2": {"r²SCAN+rVV10": -1.63, "r²SCAN": -1.54, "PBEsol": -1.63, "LDA": -1.66, "HSE06": -1.5}, "e15_C_per_m2": {"r²SCAN+rVV10": -0.23, "r²SCAN": -0.3, "PBEsol": -0.26, "LDA": -0.16, "HSE06": -0.38}, "e24_C_per_m2": {"r²SCAN+rVV10": 0.79, "r²SCAN": 0.77, "PBEsol": 0.81, "LDA": 0.85, "HSE06": 0.63}, "d33_pm_per_V": {"r²SCAN+rVV10": -2.5, "r²SCAN": -2.1, "PBEsol": -2.5, "LDA": -3.2, "HSE06": -2.1}, "d31_pm_per_V": {"r²SCAN+rVV10": -3.0, "r²SCAN": -4.9, "PBEsol": -2.8, "LDA": -0.6, "HSE06": -6.3}, "d32_pm_per_V": {"r²SCAN+rVV10": -2.5, "r²SCAN": -1.9, "PBEsol": -2.6, "LDA": -3.1, "HSE06": -1.5}, "d15_pm_per_V": {"r²SCAN+rVV10": -3.7, "r²SCAN": -5.7, "PBEsol": -4.5, "LDA": -2.4, "HSE06": -8.2}, "d24_pm_per_V": {"r²SCAN+rVV10": 9.9, "r²SCAN": 9.8, "PBEsol": 10.9, "LDA": 10.9, "HSE06": 7.7}, "d33f_pm_per_V": {"r²SCAN+rVV10": -4.11, "r²SCAN": -3.84, "PBEsol": -4.24, "LDA": -4.47, "HSE06": -3.87}, "C11_C22_C33_GPa": {"r²SCAN+rVV10": [325, 387, 387], "r²SCAN": [299, 383, 384], "PBEsol": [317, 372, 372], "LDA": [355, 392, 391], "HSE06": [285, 390, 391]}, "C23_C13_C12_GPa": {"r²SCAN+rVV10": [139, 107, 139], "r²SCAN": [137, 95, 129], "PBEsol": [135, 108, 138], "LDA": [144, 128, 156], "HSE06": [136, 85, 122]}, "C44_C55_C66_GPa": {"r²SCAN+rVV10": [82, 62, 97], "r²SCAN": [80, 53, 91], "PBEsol": [76, 58, 93], "LDA": [80, 67, 103], "HSE06": [84, 48, 91]}, "Hill_bulk_and_shear_moduli_GPa": {"r²SCAN+rVV10": [206, 92], "r²SCAN": [196, 88], "PBEsol": [201, 88], "LDA": [220, 95], "HSE06": [190, 87]}, "gap_eV": {"r²SCAN+rVV10": 4.23, "r²SCAN": 4.26, "PBEsol": 3.7, "LDA": 3.67, "HSE06": 5.44}, "lattice_constants_A": {"r²SCAN+rVV10": [5.267, 5.045, 5.072], "r²SCAN": [5.286, 5.054, 5.085], "PBEsol": [5.252, 5.035, 5.06], "LDA": [5.202, 5.002, 5.022], "HSE06": [5.272, 5.038, 5.071]}, "what_explains_them_in_r²SCAN+rVV10": {"volume_per_cation_site_A3": 33.69, "density_g_per_cm3": 5.878, "by_element": {"Si": {"coordination": 4.8, "bond_A": 1.758, "bader_charge_e": 3.29, "mean_born_charge_e": 4.26, "shift_against_O_pm_per_MV_per_cm": 0.16, "shift_against_O_pm_per_percent_of_strain": -0.58}, "Zr": {"coordination": 6.5, "bond_A": 2.136, "bader_charge_e": 2.69, "mean_born_charge_e": 5.36, "shift_against_O_pm_per_MV_per_cm": 1.13, "shift_against_O_pm_per_percent_of_strain": -1.13}, "O": {"coordination": 3.1, "bond_A": 2.088, "bader_charge_e": -1.36, "mean_born_charge_e": -2.64}}, "largest_shear_stress_that_the_held_shape_leaves_GPa": 1.1, "anions'_mean_polar_shift_A": 0.199, "effective_polar_frequency_per_cm": 297, "ions'_part_of_the_permittivity_33": {"linear": 25.7, "between fields of ±1 MV/cm": 25.8}, "with_the_ions_clamped": {"e33_C_per_m2": 0.53, "C33_GPa": 442}, "ions'_part_of_e33_C_per_m2": {"linear": -2.11, "between strains of ±0.5%": -2.11}}}, "tetragonal (P4₂/nmc)": {"mean_static_permittivity": {"r²SCAN+rVV10": 37.1, "r²SCAN": 37.8, "PBEsol": 39.4, "LDA": 36.4, "HSE06": 35.6}, "static_permittivity's_principal_values": {"r²SCAN+rVV10": [19.2, 45.7, 46.4], "r²SCAN": [19.5, 45.8, 48.1], "PBEsol": [20.6, 48.0, 49.8], "LDA": [20.2, 42.9, 46.1], "HSE06": [19.7, 42.4, 44.5]}, "mean_optical_permittivity": {"r²SCAN+rVV10": 4.95, "r²SCAN": 4.92, "PBEsol": 5.4, "LDA": 5.4, "HSE06": 4.58}, "Hill_bulk_and_shear_moduli_GPa": {"r²SCAN+rVV10": [177, 57]}, "gap_eV": {"r²SCAN+rVV10": 4.52, "r²SCAN": 4.53, "PBEsol": 4.01, "LDA": 4.02, "HSE06": 5.71}, "lattice_constants_A": {"r²SCAN+rVV10": [5.216, 5.077, 5.081], "r²SCAN": [5.245, 5.089, 5.092], "PBEsol": [5.198, 5.067, 5.072], "LDA": [5.13, 5.029, 5.035], "HSE06": [5.231, 5.074, 5.076]}, "share_of_Hf_and_Zr_with_eight_bonds_of_those_that_vacancies_allow": {"r²SCAN+rVV10": 0.67, "r²SCAN": 0.63, "PBEsol": 0.7, "LDA": 0.77, "HSE06": 0.6}, "what_explains_them_in_r²SCAN+rVV10": {"volume_per_cation_site_A3": 33.64, "density_g_per_cm3": 5.888, "by_element": {"Si": {"coordination": 4.4, "bond_A": 1.698, "bader_charge_e": 3.31, "mean_born_charge_e": 3.91, "shift_against_O_pm_per_MV_per_cm": 0.75}, "Zr": {"coordination": 6.4, "bond_A": 2.14, "bader_charge_e": 2.7, "mean_born_charge_e": 5.38, "shift_against_O_pm_per_MV_per_cm": 1.75}, "O": {"coordination": 3.0, "bond_A": 2.082, "bader_charge_e": -1.37, "mean_born_charge_e": -2.65}}, "largest_shear_stress_that_the_held_shape_leaves_GPa": 1.0, "anions'_mean_tetragonal_shift_along_a_b_c_A": [0.31, 0.01, 0.03], "effective_polar_frequency_per_cm": 241, "ions'_part_of_the_permittivity_33": {"linear": 41.0, "between fields of ±1 MV/cm": 41.2}}}, "monoclinic (P2₁/c)": {"mean_static_permittivity": {"r²SCAN+rVV10": 19.0, "r²SCAN": 19.5, "PBEsol": 19.9, "LDA": 18.7, "HSE06": 18.8}, "static_permittivity's_principal_values": {"r²SCAN+rVV10": [15.9, 19.5, 21.7], "r²SCAN": [16.3, 19.9, 22.2], "PBEsol": [16.6, 20.4, 22.6], "LDA": [15.6, 19.3, 21.3], "HSE06": [15.9, 19.1, 21.4]}, "mean_optical_permittivity": {"r²SCAN+rVV10": 4.75, "r²SCAN": 4.73, "PBEsol": 5.17, "LDA": 5.16, "HSE06": 4.41}, "Hill_bulk_and_shear_moduli_GPa": {"r²SCAN+rVV10": [208, 85]}, "gap_eV": {"r²SCAN+rVV10": 4.15, "r²SCAN": 4.16, "PBEsol": 3.61, "LDA": 3.59, "HSE06": 5.33}, "lattice_constants_A": {"r²SCAN+rVV10": [5.336, 5.124, 5.172], "r²SCAN": [5.351, 5.138, 5.182], "PBEsol": [5.316, 5.112, 5.173], "LDA": [5.263, 5.071, 5.143], "HSE06": [5.334, 5.129, 5.163]}, "what_explains_them_in_r²SCAN+rVV10": {"angles_deg": [90.0, 90.0, 97.9], "volume_per_cation_site_A3": 35.02, "density_g_per_cm3": 5.655, "by_element": {"Si": {"coordination": 4.4, "bond_A": 1.7, "bader_charge_e": 3.29, "mean_born_charge_e": 3.88, "shift_against_O_pm_per_MV_per_cm": 0.27}, "Zr": {"coordination": 6.6, "bond_A": 2.137, "bader_charge_e": 2.68, "mean_born_charge_e": 5.26, "shift_against_O_pm_per_MV_per_cm": 0.57}, "O": {"coordination": 3.1, "bond_A": 2.084, "bader_charge_e": -1.36, "mean_born_charge_e": -2.59}}, "largest_shear_stress_that_the_held_shape_leaves_GPa": 1.0, "effective_polar_frequency_per_cm": 353, "ions'_part_of_the_permittivity_33": {"linear": 14.7, "between fields of ±1 MV/cm": 14.7}}}}, "changes": {"from": "ZrO2 with Si on 6.25% of the cation sites, stress-free", "the polar phase's mean static permittivity": {"r²SCAN+rVV10": -0.5, "PBEsol": -0.2, "LDA": -0.3, "methods_agree_on_the_sign": "too close to tell", "note": "In at least one method the other case's polar cell is far from its pure phase."}, "the polar phase's e33, in C/m²": {"r²SCAN+rVV10": 0.05, "PBEsol": 0.02, "LDA": -0.07, "methods_agree_on_the_sign": "no", "note": "In at least one method the other case's polar cell is far from its pure phase."}, "the polar phase's d33 with its plane clamped, in pm/V": {"r²SCAN+rVV10": 0.45, "PBEsol": 0.29, "LDA": -0.08, "methods_agree_on_the_sign": "no", "note": "In at least one method the other case's polar cell is far from its pure phase."}, "the tetragonal phase's mean static permittivity": {"r²SCAN+rVV10": -4.4, "r²SCAN": -10.4, "PBEsol": -5.7, "LDA": 2.3, "HSE06": -14.0, "methods_agree_on_the_sign": "no", "note": "In at least one method the other case's tetragonal cell is far from its pure phase."}, "the monoclinic phase's mean static permittivity": {"r²SCAN+rVV10": 0.3, "r²SCAN": 0.4, "PBEsol": 0.4, "LDA": 0.2, "HSE06": 0.4, "methods_agree_on_the_sign": "too close to tell"}}, "r²SCAN+rVV10_structure_of_the_polar_phase": {"cell_A": [[10.534, 0.0, 0.0], [0.0, 10.09, 0.0], [0.0, 0.0, 10.145]], "fractional_positions": {"Si": "0.9846 0.9966 0.9852; 0.0266 0.7283 0.7171", "Zr": "0.9852 0.9818 0.5209; 0.0221 0.7668 0.2523; 0.9877 0.5045 0.9943; 0.9854 0.4842 0.4878; 0.0127 0.2601 0.7531; 0.9993 0.2375 0.2333; 0.7640 0.9924 0.7661; 0.7752 0.9971 0.2585; 0.7316 0.7586 0.9943; 0.7333 0.7556 0.5044; 0.7640 0.4999 0.7421; 0.7680 0.4972 0.2508; 0.7400 0.2682 0.0034; 0.7378 0.2528 0.5037; 0.4894 0.9998 0.0021; 0.4894 0.9936 0.5045; 0.5084 0.7605 0.7513; 0.5176 0.7588 0.2527; 0.4806 0.4941 0.0046; 0.4835 0.4906 0.4993; 0.5137 0.2628 0.7554; 0.5165 0.2597 0.2540; 0.2573 0.9965 0.7562; 0.2711 0.9937 0.2560; 0.2318 0.7620 0.9972; 0.2384 0.7587 0.5034; 0.2613 0.4927 0.7489; 0.2583 0.4887 0.2499; 0.2346 0.2533 0.0010; 0.2304 0.2529 0.4961", "O": "0.8573 0.8948 0.9152; 0.9007 0.8360 0.6578; 0.8684 0.8539 0.3847; 0.9340 0.9126 0.1328; 0.9333 0.6224 0.8067; 0.8142 0.5844 0.5624; 0.9334 0.5945 0.3198; 0.8229 0.6082 0.0752; 0.8626 0.3750 0.8693; 0.8879 0.3532 0.6200; 0.8579 0.3560 0.3690; 0.8912 0.3767 0.1184; 0.9311 0.1063 0.8609; 0.8236 0.0872 0.5970; 0.9282 0.0988 0.3587; 0.8257 0.1396 0.1242; 0.6073 0.8928 0.8755; 0.6406 0.8919 0.6305; 0.6160 0.8918 0.3797; 0.6566 0.8938 0.1277; 0.6788 0.6623 0.8201; 0.5650 0.6571 0.5760; 0.6813 0.6584 0.3273; 0.5670 0.6598 0.0731; 0.6108 0.4001 0.8755; 0.6367 0.3914 0.6260; 0.6136 0.3910 0.3777; 0.6374 0.3981 0.1265; 0.6801 0.1578 0.8366; 0.5701 0.1564 0.5851; 0.6752 0.1498 0.3410; 0.5738 0.1610 0.0803; 0.3580 0.8626 0.8745; 0.3849 0.8601 0.6265; 0.3679 0.8540 0.3776; 0.4054 0.8656 0.1247; 0.4196 0.5991 0.8284; 0.3168 0.5920 0.5757; 0.4306 0.5904 0.3214; 0.3118 0.5929 0.0739; 0.3605 0.3609 0.8781; 0.3841 0.3583 0.6283; 0.3601 0.3579 0.3774; 0.3861 0.3578 0.1281; 0.4267 0.0977 0.8282; 0.3144 0.0881 0.5743; 0.4320 0.0967 0.3327; 0.3217 0.0955 0.0797; 0.1071 0.9194 0.9120; 0.1286 0.8689 0.6518; 0.1176 0.8955 0.3932; 0.1715 0.8609 0.1546; 0.1612 0.6740 0.8086; 0.0622 0.6519 0.5758; 0.1785 0.6508 0.3366; 0.0679 0.6599 0.0766; 0.1115 0.4022 0.8685; 0.1347 0.3896 0.6191; 0.1074 0.3830 0.3666; 0.1336 0.3824 0.1184; 0.1822 0.1680 0.8227; 0.0734 0.1437 0.5915; 0.1754 0.1552 0.3201; 0.0639 0.1271 0.0681"}}, "notes_on_the_results": {"doubts": ["In every method the tetragonal cell has distorted with the cell's own period, and only 60 to 77% of the Hf and Zr that could have eight bonds keep them. That can halve its permittivity."]}, "run_times": ["one phase's search with PET-MAD, and its r²SCAN+rVV10 relaxations in our DFT code, 3 runs (96 atoms): 517 to 592 s each on 4 vCPUs (AMD EPYC).", "one phase's search with PET-MAD, and its r²SCAN+rVV10 relaxations in our DFT code, 3 runs (96 atoms): 424 to 619 s each on 8 vCPUs (AMD EPYC, Intel Xeon).", "r²SCAN+rVV10 relaxations and responses to fields and strains, for 3 phases, in our DFT code (96 atoms): 2,055 s on 16 vCPUs (AMD EPYC).", "the phases relaxed again in r²SCAN, in our DFT code, with steps from PET-MAD (96 atoms): 695 s on 8 vCPUs (Intel Xeon).", "r²SCAN relaxations and responses to fields and strains, for 3 phases, in our DFT code (96 atoms): 1,643 s on 16 vCPUs (Intel Xeon).", "the phases relaxed again in PBEsol, in our DFT code, with steps from PET-MAD (96 atoms): 104 s on 8 vCPUs (AMD EPYC).", "PBEsol relaxations and responses to fields and strains, for 3 phases, in our DFT code (96 atoms): 835 s on 16 vCPUs (AMD EPYC).", "the phases relaxed again in LDA, in our DFT code, with steps from PET-MAD (96 atoms): 122 s on 8 vCPUs (AMD EPYC).", "LDA relaxations and responses to fields and strains, for 3 phases, in our DFT code (96 atoms): 1,056 s on 16 vCPUs (Intel Xeon).", "HSE06 relaxations and responses to fields and strains, for 3 phases, in our DFT code (96 atoms): 344 s on one H100."]}